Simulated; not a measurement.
{"property": "formation energy and charge levels of a defect in a 2D semiconductor or insulator", "host": "monolayer PtSe₂ (1T)", "formula": "PtSe2", "defect": "an adatom of Fe", "symbol": "Fe_ad", "series": ["Adatoms on monolayer PtSe₂, with what is put in changing", "Monolayers with Fe as an adatom, with the host changing"], "method": "Plane-wave PAW DFT in our DFT code, on a free-standing monolayer that repeats only in its plane, with no symmetry and no vibrations. r²SCAN+rVV10 made 174 rough relaxations in a cell of 36 sites at one k-point, from different sites, remade bonds, random moves and net spins, and from the lowest neutral shapes among 120 relaxations in a learned potential. The search had no starts from the learned potential PET-MAD. In 3,051 other cases its starts gave a neutral form over 0.1 eV (4% of a typical gap) below the other first starts' in 1.0%, and such a form of another defect in 2.4%. That test covered only neutral states. r²SCAN+rVV10 relaxed the lowest few at each charge in the main cell of 75 sites at Γ, and HSE06, which has no dispersion here, relaxed the lowest few of those, and each charge's shape at the next. r²SCAN+rVV10 also tried HSE06's lowest. rev-vdW-DF2 relaxed only r²SCAN+rVV10's lowest, or failing that HSE06's. Each of these three functionals has its own lattice, which is held. Forces were brought under 0.025 eV/Å. The charges from −2 to +2 were tried. The screened hybrid is a single point on HSE06's structure. It is r²SCAN with a share of exact exchange that follows the sheet's calculated screening, from 6% at short range to 100% at long range. Spin–orbit coupling is only in the values that name it, which are single points with any moment along the normal. Each listed charge's lowest state in the main cell was tested by our DFT code's search for lower electronic states. A charged cell is corrected to a lone defect by our own form of the dielectric-slab correction (after Komsa and others, Phys. Rev. X 4, 031044), with r²SCAN+rVV10's static polarisabilities and the far atoms' potentials. The large cell has 192 sites.", "lab_check_and_known_error": "This kind missed its lab check for levels, sites and ionisation energies, and passed it for the type of doping. The levels were measured by tunnelling in Mo and W dichalcogenides on substrates, while these sheets are free, and are themselves uncertain by 0.1 to 0.35 eV. With spin–orbit shifts added, HSE06's one-electron levels missed 21 measured depths by 0.30 eV on average (14% of the gap, against a mark of 10%), mostly by being shallower, and ordered 87% of clearly different pairs rightly. Its charge transition levels missed 12 by 0.29 eV (15%), the screened hybrid's by 0.27 (14%), and both ordered only 55% rightly. HSE06 had the measured type of doping in 24 of 26 cases, and the site, shape or spin in 10 of 14, some of them measured on thicker crystals, and two hosts' ionisation energies missed by 3% on average. Before doubtful measurements were set aside those were 25 of 29, 10 of 15 and, for three hosts, 6%. No formation energy was checked against a measurement. In r²SCAN+rVV10, and mostly in Mo and W dichalcogenides, a cell about twice as large moved formation energies and levels by 0.02 eV on average (under 1% of the mean energy or gap), though a shallow carrier's can move by 0.2. In that functional VASP repeated 49 formation energies to 0.02 eV on average (0.7% of their mean size), and 99 levels to under 0.01 eV (0.3% of the gap). In 59 cases from across this kind, a search with three times the starts found an HSE06 state that was over 0.1 eV lower (4% of a typical gap) at 10 of 195 charges, by up to 0.85 eV, though at none in a Mo or W dichalcogenide.", "definitions": "A defect counts as named while its guests stay near their sites and no other atom leaves its own by most of a bond. Other defects of the same atoms, such as swaps, weren't searched in full. Charge transition levels are thermodynamic, between the lowest shapes and spins found at each charge, and include the weakly screened energy of charging a sheet in vacuum. Of the band gaps, only the screened hybrid's and G₀W₀'s have that energy too, so a level just beyond another method's edge (a negative depth) can be inside a free sheet's gap. The screened hybrid's depths can be a few tenths of an eV too large, as its gap is mostly wider than G₀W₀'s and lacks spin–orbit coupling. A substrate or a dielectric would narrow the gap, and make donors and acceptors shallower. A carrier spreads over the cell if its mean weight on the outer half of the atoms is over 60% of that on all. A charge that is only such a carrier isn't counted, and a method that doesn't hold a charge has no value for its levels. A defect that is positive at mid-gap acts as a donor, and one that is negative as an acceptor, while a neutral one may still be a deep trap. There two charges are given where a level lies within 0.1 eV, and a neutral defect's spread carrier counts as given up. The screening length is 2π times the in-plane polarisability. One-electron levels are Kohn–Sham eigenvalues above that method's valence band, aligned by the far atoms with no charge correction. They're among the ten bands on either side of the last filled one, less those that spread over the cell. Without spin or spin–orbit coupling each holds two electrons. HSE06's solid reservoirs have r²SCAN+rVV10's cells, which are scaled to its own minimum unless they hold layers, chains or molecules. In a limit that is rich in one of the host's elements, the monolayer sets the other's, and no further compound is considered. A method in which the monolayer is unstable against its elements has no such limits. Heights count from the bent sheet, and nearest atoms are in Å from the defect's middle, with z along the normal. Moments are Hirshfeld's. A small v is a vacancy.", "notes": ["HSE06 suits metals poorly, so its formation energies that rest on metallic Pt are less sure, though the levels don't rest on that. In HSE06, r²SCAN+rVV10 and rev-vdW-DF2 that metal has a cohesion of about 4.9, 6.1 and 5.9 eV an atom.", "The functionals differ over magnetic metals, and HSE06 suits them least, so formation energies from metallic Fe are less sure, though the levels don't rest on that. In HSE06, r²SCAN+rVV10 and rev-vdW-DF2 that metal has 2.9, 2.6 and 2.1 μB, and a cohesion of 3.3, 4.9 and 5.0 eV an atom.", "In HSE06 and r²SCAN+rVV10 neutral Fe_ad is metastable, since the same atoms are lower as another defect, which is described at the end. No barrier between them was calculated, and no other neutral value is of that form.", "Fe_ad(+2) is counted, in r²SCAN+rVV10 and the runs that start from it, with another shape. There: One Fe lies 0.57 Å beyond the sheet's outer plane of atoms, in line with a site of Se on the sheet's far side along the normal, with 3 Se at 2.33 Å and 3 Pt at 2.81 Å. The sheet bends by 0.2 Å across the cell.", "Fe_ad(+1) is counted, in r²SCAN+rVV10 and the runs that start from it, with another shape. There: One Se lies 0.96 Å outwards and 0.69 Å sideways from a site of Se, with 1 Fe at 2.21 Å and 1 Pt at 2.58 Å. From it, that site's other neighbours are 2 Pt at 3.51 and 3.53 Å. One Fe lies 0.20 Å outwards and 1.37 Å sideways from a site of Se, with 4 Se at 2.21, 2.62 (×2) and 2.97 Å and 2 Pt at 2.46 Å.", "Fe_ad(0) is counted, in r²SCAN+rVV10 and the runs that start from it, with another shape. There: One Se lies 1.17 Å outwards and 0.90 Å sideways from a site of Se, with 1 Fe at 2.23 Å and 1 Pt at 2.60 Å. From it, that site's other neighbours are 2 Pt at 3.72 and 3.88 Å. One Fe lies 0.20 Å outwards and 1.08 Å sideways from a site of Se, with 3 Se at 2.23, 2.78 and 2.83 Å and 2 Pt at 2.44 and 2.46 Å.", "Fe_ad(-1) has another spin within 0.05 eV in HSE06, so its spin is undecided.", "Fe_ad(-2) fits the model of its charge poorly, so its correction is less sure.", "At the charge -2 the atoms ended as another defect than HSE06's, or didn't settle, in r²SCAN+rVV10, rev-vdW-DF2, r²SCAN+rVV10 with spin–orbit coupling and r²SCAN+rVV10 in the large cell, so those values are left out."], "host_values": {"lattice_constants_Å": {"HSE06": [3.692], "r²SCAN+rVV10": [3.684], "rev-vdW-DF2": [3.719]}, "bonds_in_HSE06_Å": {"Pt–Se": [2.5]}, "band_gap_eV": {"HSE06": 1.98, "screened hybrid": 2.47, "r²SCAN+rVV10": 1.57, "rev-vdW-DF2": 1.3, "r²SCAN+rVV10 with spin–orbit coupling": 1.4, "G₀W₀ from r²SCAN, on HSE06's structure": 2.35}, "valence_band_from_the_vacuum_eV": {"HSE06": -6.13, "screened hybrid": -6.44, "r²SCAN+rVV10": -5.95, "rev-vdW-DF2": -5.86, "r²SCAN+rVV10 with spin–orbit coupling": -5.75}, "static_screening_length_in_r²SCAN+rVV10_Å": 45.9, "formation_energy_eV_per_formula_unit": {"HSE06": -1.55, "r²SCAN+rVV10": -1.06, "rev-vdW-DF2": -0.88}}, "formation_energy_when_neutral_eV": {"caution": "Some of these results are doubtful; see the notes after them.", "from bcc Fe": {"HSE06": 1.61, "r²SCAN+rVV10": 2.24, "rev-vdW-DF2": 2.37, "r²SCAN+rVV10 in the large cell": 2.28}, "notes_on_the_results": {"caution": ["At the charge 0, r²SCAN+rVV10 has another shape or spin than HSE06, and rev-vdW-DF2 starts from that. At the charge 0 the same atoms were 0.3 eV lower as another defect, in HSE06, which isn't counted."]}}, "energy_released_as_the_free_neutral_atom_joins_the_sheet_eV": {"HSE06": 1.73, "r²SCAN+rVV10": 2.64, "rev-vdW-DF2": 2.66, "r²SCAN+rVV10 in the large cell": 2.6}, "charge_with_the_Fermi_level_at_mid_gap": {"HSE06": "0", "screened hybrid": "0", "r²SCAN+rVV10": "0", "rev-vdW-DF2": "0"}, "charges_stable_within_the_gap": {"HSE06": [1, 0, -1], "screened hybrid": [1, 0, -1]}, "charge_transition_levels": [{"transition": "(+2/+1)", "from_the_vacuum_eV": {"HSE06": -6.34, "screened hybrid": -6.48, "r²SCAN+rVV10": -6.39, "rev-vdW-DF2": -6.49, "r²SCAN+rVV10 with spin–orbit coupling": -6.4, "r²SCAN+rVV10 in the large cell": -6.36}, "above_the_valence_band_eV": {"HSE06": -0.2, "screened hybrid": -0.04, "r²SCAN+rVV10": -0.44, "rev-vdW-DF2": -0.63, "r²SCAN+rVV10 with spin–orbit coupling": -0.65, "r²SCAN+rVV10 in the large cell": -0.41}, "below_the_conduction_band_eV": {"HSE06": 2.18, "screened hybrid": 2.51, "r²SCAN+rVV10": 2.01, "rev-vdW-DF2": 1.94, "r²SCAN+rVV10 with spin–orbit coupling": 2.05, "r²SCAN+rVV10 in the large cell": 1.98}, "notes_on_the_results": {"caution": ["At the charge +2, r²SCAN+rVV10 has another shape or spin than HSE06, and rev-vdW-DF2 starts from that. At the charge +1, r²SCAN+rVV10 has another shape or spin than HSE06, and rev-vdW-DF2 starts from that."]}}, {"transition": "(+1/0)", "caution": "Some of these results are doubtful; see the notes after them.", "from_the_vacuum_eV": {"HSE06": -5.37, "screened hybrid": -5.41, "r²SCAN+rVV10": -5.42, "rev-vdW-DF2": -5.41, "r²SCAN+rVV10 with spin–orbit coupling": -5.42, "r²SCAN+rVV10 in the large cell": -5.4}, "above_the_valence_band_eV": {"HSE06": 0.76, "screened hybrid": 1.03, "r²SCAN+rVV10": 0.54, "rev-vdW-DF2": 0.46, "r²SCAN+rVV10 with spin–orbit coupling": 0.33, "r²SCAN+rVV10 in the large cell": 0.55}, "below_the_conduction_band_eV": {"HSE06": 1.22, "screened hybrid": 1.44, "r²SCAN+rVV10": 1.04, "rev-vdW-DF2": 0.85, "r²SCAN+rVV10 with spin–orbit coupling": 1.07, "r²SCAN+rVV10 in the large cell": 1.02}, "notes_on_the_results": {"caution": ["At the charge +1, r²SCAN+rVV10 has another shape or spin than HSE06, and rev-vdW-DF2 starts from that. At the charge 0, r²SCAN+rVV10 has another shape or spin than HSE06, and rev-vdW-DF2 starts from that. At the charge 0 the same atoms were 0.3 eV lower as another defect, in HSE06, which isn't counted."]}}, {"transition": "(0/-1)", "caution": "Some of these results are doubtful; see the notes after them.", "from_the_vacuum_eV": {"HSE06": -4.41, "screened hybrid": -4.67, "r²SCAN+rVV10": -4.59, "rev-vdW-DF2": -4.55, "r²SCAN+rVV10 with spin–orbit coupling": -4.56, "r²SCAN+rVV10 in the large cell": -4.6}, "above_the_valence_band_eV": {"HSE06": 1.72, "screened hybrid": 1.78, "r²SCAN+rVV10": 1.36, "rev-vdW-DF2": 1.31, "r²SCAN+rVV10 with spin–orbit coupling": 1.19, "r²SCAN+rVV10 in the large cell": 1.35}, "below_the_conduction_band_eV": {"HSE06": 0.26, "screened hybrid": 0.7, "r²SCAN+rVV10": 0.21, "rev-vdW-DF2": 0.0, "r²SCAN+rVV10 with spin–orbit coupling": 0.21, "r²SCAN+rVV10 in the large cell": 0.22}, "notes_on_the_results": {"caution": ["At the charge 0, r²SCAN+rVV10 has another shape or spin than HSE06, and rev-vdW-DF2 starts from that. At the charge 0 the same atoms were 0.3 eV lower as another defect, in HSE06, which isn't counted. At the charge -1 the same atoms were 0.8 eV lower as another defect, in r²SCAN+rVV10's rough search, which isn't counted."]}}, {"transition": "(-1/-2)", "caution": "Some of these results are doubtful; see the notes after them.", "from_the_vacuum_eV": {"HSE06": -3.87, "screened hybrid": -3.74}, "above_the_valence_band_eV": {"HSE06": 2.26, "screened hybrid": 2.7}, "below_the_conduction_band_eV": {"HSE06": -0.28, "screened hybrid": -0.23}, "notes_on_the_results": {"caution": ["At the charge -1 the same atoms were 0.8 eV lower as another defect, in r²SCAN+rVV10's rough search, which isn't counted. At the charge -2 the same atoms were 0.8 eV lower as another defect, in r²SCAN+rVV10, which isn't counted."]}}], "agreement_of_the_methods": "HSE06, r²SCAN+rVV10 and rev-vdW-DF2 agree on the sign of the formation energy from the elements, and span 0.76 eV, or 32% of the largest. HSE06, screened hybrid, r²SCAN+rVV10 and rev-vdW-DF2 agree on its charge at mid-gap. From the vacuum, the 4 functionals' (+2/+1) levels span 0.15 eV, or 8% of HSE06's gap. From the vacuum, the 4 functionals' (+1/0) levels span 0.05 eV, or 3% of HSE06's gap. From the vacuum, the 4 functionals' (0/-1) levels span 0.26 eV, or 13% of HSE06's gap. From the vacuum, the 2 functionals' (-1/-2) levels span 0.13 eV, or 7% of HSE06's gap.", "states": [{"charge": 2, "method": "HSE06", "net_spin_μB": 4, "structure": "One Fe lies 1.34 Å beyond the sheet's outer plane of atoms, in line with a site of Pt along the normal, with 3 Se at 2.47 and 2.49 (×2) Å and 1 Pt at 2.71 Å.", "largest_moments_μB": ["Fe 3.64"], "Bader_charges_e": ["Fe +1.05"], "one_electron_levels_in_the_gap_eV": {"HSE06": ["1.37: up, empty, 48% on Se, 30% on Pt, 22% on Fe", "1.81 (×2): up, empty, 61% on Se, 36% on Pt", "1.89 (×2): up, empty, 61% on Se, 38% on Pt", "1.36: down, empty, 49% on Fe, 31% on Se, 20% on Pt", "1.55 (×2): down, empty, 45% on Se, 29% on Fe, 27% on Pt", "1.71: down, empty, 47% on Se, 28% on Pt, 24% on Fe", "1.91 (×2): down, empty, 52% on Se, 32% on Pt, 16% on Fe"], "r²SCAN+rVV10 with spin–orbit coupling": ["0.66: empty", "0.77: empty", "0.82: empty", "1.01: empty", "1.17 (×3): empty", "1.23 (×2): empty", "1.27: empty", "1.34: empty", "1.37: empty"]}, "charge_correction_eV": 3.24, "nearest_atoms": ["Fe 0.00 0.00 2.69", "Se 1.82 -1.05 1.39", "Se -0.02 2.13 1.40", "Se -1.85 -1.05 1.40", "Pt -0.02 0.01 -0.02"], "next_states_found": [{"higher_by_eV": {"HSE06": 0.1}, "net_spin_μB": 4, "structure": "One Fe lies 1.29 Å beyond the sheet's outer plane of atoms, in line with a site of Se on the sheet's far side along the normal, with 3 Se at 2.45 Å."}, {"higher_by_eV": {"HSE06": 0.81}, "net_spin_μB": 6, "structure": "One Fe lies 0.07 Å beyond the sheet's outer plane of atoms, in line with a site of Se on the sheet's far side along the normal, with 4 Se at 2.36, 2.38, 2.45 and 2.54 Å and 3 Pt at 2.52, 2.60 and 2.74 Å. Of the host's atoms, these have drawn apart: Pt–Se from 2.50 to 3.49 Å. The sheet bends by 0.2 Å across the cell."}]}, {"charge": 1, "method": "HSE06", "net_spin_μB": 3, "structure": "One Fe lies 1.36 Å beyond the sheet's outer plane of atoms, in line with a site of Pt along the normal, with 3 Se at 2.48 Å and 1 Pt at 2.80 Å.", "largest_moments_μB": ["Fe 2.99"], "Bader_charges_e": ["Fe +0.72"], "one_electron_levels_in_the_gap_eV": {"HSE06": ["1.69: up, empty, 52% on Se, 36% on Pt, 12% on Fe", "0.26 (×2): down, filled, 72% on Fe, 20% on Se, 9% on Pt", "1.78: down, empty, 55% on Se, 38% on Pt, 7% on Fe"], "r²SCAN+rVV10 with spin–orbit coupling": ["0.79: empty", "0.93 (×2): empty", "1.04: empty", "1.23: empty", "1.33: empty", "1.37: empty"]}, "charge_correction_eV": 0.84, "nearest_atoms": ["Fe 0.00 0.00 2.64", "Se 0.00 2.07 1.28", "Se -1.79 -1.04 1.27", "Se 1.79 -1.04 1.27", "Pt 0.00 0.00 -0.16"], "next_states_found": [{"higher_by_eV": {"HSE06": 0.11}, "net_spin_μB": 3, "structure": "One Fe lies 0.97 Å beyond the sheet's outer plane of atoms, with 3 Se at 2.37 and 2.56 (×2) Å and 1 Pt at 2.50 Å. Of the host's atoms, these have drawn apart: Pt–Se from 2.50 to 3.42 Å. The sheet bends by 0.2 Å across the cell. Its moments are opposed (a broken-symmetry state), so this isn't a true gap between multiplets."}, {"higher_by_eV": {"HSE06": 0.23}, "net_spin_μB": 5, "structure": "One Fe lies 0.93 Å beyond the sheet's outer plane of atoms, in a hollow, with 3 Se at 2.38 and 2.53 (×2) Å and 1 Pt at 2.54 Å. Of the host's atoms, these have drawn apart: Pt–Se from 2.50 to 3.53 Å. The sheet bends by 0.2 Å across the cell."}]}, {"charge": 0, "method": "HSE06", "net_spin_μB": 4, "structure": "One Fe lies 0.82 Å beyond the sheet's outer plane of atoms, in a hollow, with 3 Se at 2.37 and 2.58 (×2) Å and 1 Pt at 2.42 Å. Of the host's atoms, these have drawn apart: Pt–Se from 2.50 to 3.65 Å. The sheet bends by 0.2 Å across the cell.", "largest_moments_μB": ["Fe 3.50", "Pt 0.21", "Se 0.06"], "Bader_charges_e": ["Fe +0.91"], "one_electron_levels_in_the_gap_eV": {"HSE06": ["0.68: up, filled, 66% on Se, 30% on Pt", "1.83: up, empty, 54% on Se, 37% on Pt, 10% on Fe", "0.55: down, filled, 63% on Se, 21% on Pt, 16% on Fe", "1.89: down, empty, 56% on Se, 38% on Pt, 6% on Fe"], "r²SCAN+rVV10 with spin–orbit coupling": ["0.06: filled", "0.14: filled", "0.58: filled", "0.90: empty", "1.11: empty", "1.24: empty"]}, "nearest_atoms": ["Fe 0.00 0.00 2.13", "Se 0.00 2.36 1.91", "Pt 0.00 -0.61 -0.21", "Se 1.81 -1.61 1.25", "Se -1.81 -1.61 1.25", "Se 1.81 0.71 -1.18", "Se -1.81 0.71 -1.18", "Pt 1.84 2.80 0.22", "Pt -1.84 2.80 0.22"], "next_states_found": [{"higher_by_eV": {"HSE06": 0.3}, "net_spin_μB": 4, "structure": "One Se lies 1.12 Å outwards and 0.90 Å sideways from a site of Se, with 1 Fe at 2.25 Å and 1 Pt at 2.57 Å. From it, that site's other neighbours are 2 Pt at 3.59 and 3.88 Å. One Fe lies 0.27 Å outwards and 1.18 Å sideways from a site of Se, with 3 Se at 2.25, 2.72 and 2.82 Å and 2 Pt at 2.47 and 2.51 Å."}, {"higher_by_eV": {"HSE06": 0.34}, "net_spin_μB": 2, "structure": "One Se lies 0.97 Å outwards and 0.78 Å sideways from a site of Se, with 1 Fe at 2.26 Å and 1 Pt at 2.52 Å. From it, that site's other neighbours are 2 Pt at 3.55 Å. One Fe lies 0.30 Å outwards and 1.37 Å sideways from a site of Se, with 4 Se at 2.26, 2.67 (×2) and 2.97 Å and 2 Pt at 2.52 Å. Its moments are opposed (a broken-symmetry state), so this isn't a true gap between multiplets."}]}, {"charge": -1, "method": "HSE06", "net_spin_μB": 5, "structure": "One Se lies 1.25 Å outwards and 1.00 Å sideways from a site of Se, with 1 Fe at 2.27 Å and 1 Pt at 2.58 Å. From it, that site's other neighbours are 2 Pt at 3.92 Å. One Fe lies 0.20 Å outwards and 0.97 Å sideways from a site of Se, with 3 Se at 2.27 and 2.93 (×2) Å and 2 Pt at 2.46 Å. The sheet bends by 0.2 Å across the cell.", "largest_moments_μB": ["Fe 3.71", "Pt 0.22", "Pt 0.22", "Se 0.20", "Se 0.12", "Se 0.12"], "Bader_charges_e": ["Se -0.58", "Fe +1.01"], "one_electron_levels_in_the_gap_eV": {"HSE06": ["0.26: up, filled, 84% on Se, 12% on Pt", "0.56: up, filled, 69% on Se, 25% on Pt, 6% on Fe", "0.79: up, filled, 64% on Se, 30% on Pt, 6% on Fe", "0.31: down, filled, 72% on Se, 15% on Fe, 13% on Pt", "0.36: down, filled, 67% on Se, 18% on Pt, 15% on Fe"], "r²SCAN+rVV10 with spin–orbit coupling": ["0.15: filled", "0.21: filled", "0.24: filled", "0.57: filled", "0.80: filled", "1.24: empty"]}, "charge_correction_eV": 0.77, "nearest_atoms": ["Se 0.00 -0.99 2.67", "Fe 0.00 0.99 1.56", "Pt 0.00 -2.21 0.40", "Pt 1.89 1.14 -0.02", "Pt -1.89 1.14 -0.01", "Se 1.83 3.26 1.29", "Se -1.83 3.26 1.29", "Se 0.00 2.12 -1.29", "Se -1.74 -1.09 -1.01", "Se 1.74 -1.09 -1.02", "Se -1.94 -3.30 1.49", "Se 1.94 -3.30 1.49", "Pt 0.00 4.30 -0.05", "Se 3.69 0.08 1.34", "Se -3.69 0.08 1.34"], "next_states_found": [{"higher_by_eV": {"HSE06": 0.01}, "net_spin_μB": 3, "structure": "One Se lies 1.54 Å outwards and 1.26 Å sideways from a site of Se, with 1 Fe at 2.22 Å and 1 Pt at 2.75 Å. From it, that site's other neighbours are 2 Pt at 4.22 and 4.25 Å. One Fe lies 0.33 Å sideways from a site of Se, with 1 Se at 2.22 Å and 3 Pt at 2.47 (×2) and 2.78 Å. The sheet bends by 0.2 Å across the cell."}, {"higher_by_eV": {"HSE06": 0.26}, "net_spin_μB": 3, "structure": "One Fe lies 0.18 Å beyond the sheet's outer plane of atoms, in a hollow, with 4 Se at 2.40, 2.49, 2.55 and 2.64 Å and 3 Pt at 2.57, 2.60 and 2.89 Å. Of the host's atoms, these have drawn apart: Pt–Se from 2.50 to 3.21 Å and Pt–Se from 2.50 to 3.56 Å. The sheet bends by 0.2 Å across the cell. Its moments are opposed (a broken-symmetry state), so this isn't a true gap between multiplets."}]}, {"charge": -2, "method": "HSE06", "net_spin_μB": 4, "structure": "One Se lies 1.53 Å outwards and 1.26 Å sideways from a site of Se, with 1 Fe at 2.25 Å and 1 Pt at 2.73 Å. From it, that site's other neighbours are 2 Pt at 4.24 Å. One Fe lies 0.35 Å sideways from a site of Se, with 1 Se at 2.25 Å and 3 Pt at 2.47 (×2) and 2.79 Å. The sheet bends by 0.2 Å across the cell.", "largest_moments_μB": ["Fe 3.52", "Se 0.12", "Pt 0.11", "Pt 0.11"], "Bader_charges_e": ["Se -0.66", "Fe +0.94"], "one_electron_levels_in_the_gap_eV": {"HSE06": ["0.35: up, filled, 78% on Se, 15% on Pt, 7% on Fe", "0.42: up, filled, 85% on Se, 11% on Pt", "0.64: up, filled, 71% on Se, 23% on Pt, 6% on Fe", "0.94: up, filled, 64% on Se, 29% on Pt, 7% on Fe", "0.08: down, filled, 80% on Se, 16% on Pt", "0.17: down, filled, 46% on Se, 43% on Fe, 11% on Pt", "0.55: down, filled, 60% on Se, 24% on Fe, 16% on Pt", "0.72: down, filled, 76% on Se, 19% on Pt, 5% on Fe"]}, "charge_correction_eV": 3.14, "nearest_atoms": ["Se 0.00 -0.81 2.99", "Fe 0.00 0.81 1.42", "Pt 0.00 -1.82 0.45", "Pt 1.91 1.57 0.05", "Pt -1.91 1.57 0.05", "Se 1.73 -0.66 -0.95", "Se -1.73 -0.66 -0.95", "Se 0.00 2.52 -1.21", "Se 1.95 -2.88 1.53", "Se -1.95 -2.88 1.53", "Se 1.88 3.71 1.25", "Se -1.88 3.71 1.25", "Se -3.72 0.53 1.36", "Se 3.72 0.53 1.36"], "next_states_found": [{"higher_by_eV": {"HSE06": 0.72}, "net_spin_μB": 2, "structure": "One Fe lies 0.31 Å beyond the sheet's outer plane of atoms, in a hollow, with 4 Se at 2.38 (×2), 2.56 and 2.72 Å and 3 Pt at 2.58, 2.67 and 2.97 Å. Of the host's atoms, these have drawn apart: Pt–Se from 2.50 to 3.18 Å and Pt–Se from 2.50 to 3.57 Å. The sheet bends by 0.3 Å across the cell. Its moments are opposed (a broken-symmetry state), so this isn't a true gap between multiplets."}]}], "lowest_neutral_shapes_of_the_search": [{"method": "r²SCAN+rVV10, roughly, in the small cell", "above_the_lowest_eV": 0.0, "net_spin_μB": 4, "structure": "One Se lies 1.14 Å outwards and 0.86 Å sideways from a site of Se, with 1 Fe at 2.23 Å and 1 Pt at 2.60 Å. From it, that site's other neighbours are 2 Pt at 3.68 and 3.85 Å. One Fe lies 0.18 Å outwards and 1.13 Å sideways from a site of Se, with 3 Se at 2.23, 2.71 and 2.81 Å and 2 Pt at 2.44 and 2.47 Å."}, {"method": "r²SCAN+rVV10, roughly, in the small cell", "above_the_lowest_eV": 0.09, "net_spin_μB": 2, "structure": "One Se lies 0.88 Å outwards and 0.67 Å sideways from a site of Se, with 1 Fe at 2.19 Å and 1 Pt at 2.54 Å. From it, that site's other neighbours are 2 Pt at 3.45 and 3.49 Å. One Fe lies 0.14 Å outwards and 1.38 Å sideways from a site of Se, with 4 Se at 2.19, 2.61 (×2) and 2.91 Å and 2 Pt at 2.45 Å."}, {"method": "r²SCAN+rVV10, roughly, in the small cell", "above_the_lowest_eV": 0.14, "net_spin_μB": 4, "structure": "One Fe lies 0.81 Å beyond the sheet's outer plane of atoms, in a hollow, with 3 Se at 2.34 and 2.49 (×2) Å and 1 Pt at 2.41 Å. Of the host's atoms, these have drawn apart: Pt–Se from 2.51 to 3.54 Å."}, {"method": "r²SCAN+rVV10, roughly, in the small cell", "above_the_lowest_eV": 0.15, "net_spin_μB": 4, "structure": "One Fe lies 0.19 Å beyond the sheet's outer plane of atoms, in a hollow, with 4 Se at 2.30, 2.37, 2.55 and 2.74 Å and 3 Pt at 2.46, 2.69 and 2.92 Å. Of the host's atoms, these have drawn apart: Pt–Se from 2.51 to 3.58 Å."}], "the_same_neutral_atoms_as_another_defect": {"lower_by_eV": {"HSE06": 0.3, "r²SCAN+rVV10": 0.56}, "method": "HSE06", "net_spin_μB": 4, "structure": "One Pt lies 1.57 Å along the normal and 0.25 Å sideways from a site of Pt, with 1 Fe at 2.39 Å and 3 Se at 2.40 (×2) and 2.49 Å. From it, that site's other neighbours are 3 Se at 3.65 and 3.93 (×2) Å. One Fe lies 0.81 Å along the normal from a site of Pt, with 1 Pt at 2.39 Å and 3 Se at 2.42 Å."}, "run_times": ["r²SCAN+rVV10 single point in our DFT code (36 atoms): 16 s on 4 vCPUs (AMD EPYC).", "r²SCAN+rVV10 rough relaxations of the search, up to eight in turn, in our DFT code, 30 runs (37 atoms): 49 to 3,644 s each on 4 vCPUs (AMD EPYC 9755).", "relaxations with a learned potential, and not DFT (37 atoms): 6 s on one shared H100.", "r²SCAN+rVV10 single point in our DFT code, 7 runs (75 to 76 atoms): 33 to 223 s each on 16 vCPUs (AMD EPYC, AMD EPYC 9755).", "r²SCAN+rVV10 relaxation in our DFT code, 32 runs (76 atoms): 222 to 930 s each on 16 vCPUs (AMD EPYC 9755, Intel Xeon 6975P-C, Intel Xeon Platinum 8488C).", "HSE06 single point in our DFT code (75 atoms): 15 s on one H200.", "HSE06 relaxation in our DFT code, 30 runs (76 atoms): 17 to 76 s each on one H100.", "r²SCAN+rVV10 search for a lower electronic state in our DFT code, 9 runs (76 atoms): 396 to 804 s each on 16 vCPUs (AMD EPYC 9755).", "HSE06 search for a lower electronic state in our DFT code, 8 runs (76 atoms): 42 to 62 s each on one H100.", "screened hybrid single point in our DFT code (75 atoms): 23 s on one H200.", "screened hybrid single point with a search for a lower electronic state in our DFT code, 5 runs (76 atoms): 97 to 154 s each on one H100.", "rev-vdW-DF2 single point in our DFT code (75 atoms): 21 s on 16 vCPUs (AMD EPYC).", "rev-vdW-DF2 relaxation with a search for a lower electronic state in our DFT code, 5 runs (76 atoms): 220 to 308 s each on 16 vCPUs (AMD EPYC 9755).", "r²SCAN+rVV10 spin–orbit single point in our DFT code (75 atoms): 12 s on one H100.", "r²SCAN+rVV10 spin–orbit single point with a search for a lower electronic state in our DFT code, 5 runs (76 atoms): 31 to 42 s each on one H100.", "r²SCAN+rVV10 single point in our DFT code (192 atoms): 16 s on one H200.", "r²SCAN+rVV10 relaxation in our DFT code, 5 runs (193 atoms): 33 to 74 s each on one H100."]}